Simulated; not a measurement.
{"formula": "Sr2CuFeO6", "space_group": "P4/mmm", "property": "electric field gradients and quadrupole couplings", "method": {"name": "r²SCAN+U (U = 3 eV on Cu and 2.5 eV on Fe)", "program": "dft", "known_error": "In our tests on 74 crystals, none a known magnet or with a U, 83 quadrupole couplings lay typically 10% from the measured ones, but small ones can be far off, and in four salts with nearly degenerate d orbitals Fe's Mössbauer splittings were mostly 1.6 to 3 times too large."}, "notes": ["The gradients are those of the magnetic state, whose order, uneven filling of the orbitals or slight distortion can give a site a gradient or an asymmetry that the structure's symmetry forbids.", "The remaining notes are on the crystal's structure and ground state.", "r²SCAN+U can choose the wrong magnetic order, or give one to a crystal that really has none."], "caution": "Some of these results are doubtful; see the notes after them.", "structure": {"cell": {"a": 3.841, "c": 7.693}, "sites": [["Sr", "2g", 0, 0, 0.2427], ["Cu", "1c", 0.5, 0.5, 0], ["Fe", "1d", 0.5, 0.5, 0.5], ["O", "2e", 0, 0.5, 0.5], ["O", "2f", 0, 0.5, 0], ["O", "2h", 0.5, 0.5, 0.2563]], "relaxed_in": "r²SCAN+U (U = 3 eV on Cu and 2.5 eV on Fe)", "starting_structure": "a calculated one, made by putting other elements into a structure from the Materials Project or the Crystallography Open Database and relaxing it with the learned potential PET-OMat"}, "values": {"sites": null}, "ground_state": {"method": "r²SCAN+U", "program": "dft", "energy_above_hull_meV_per_atom": 84, "magnetic_order": "ferrimagnetic"}, "notes_on_the_results": {"notes": ["The gradients are for atoms at rest. Vzz is the tensor's principal value of largest size, in 10²¹ V/m², and η its asymmetry. C_Q is the size of eQVzz/h, for ⁶³Cu, which has spin 3/2 and Q = −220 mb (Stone, IAEA, INDC(NDS)-0833, 2021). A site's number counts its element's sites in the structure's order. None is given as a value, since a gradient at Cu didn't settle.", "The gradient at Cu didn't settle, since its Vzz of about −0.12 changes by 0.08 on a coarser mesh of k-points.", "Vzz at other sites: Sr +0.09, Fe −2.77 to −2.18, O1 +13.7, O2 +18.3, O3 +14.3 to +17.2.", "At another element's site that isn't called unsure, a coarser mesh of k-points may change the gradient by up to a quarter, or by 0.04 × 10²¹ V/m² where it is small.", "The remaining notes are on the crystal's structure and ground state.", "The electrons with a U may settle in several states, and this is the lowest that a search found in this cell.", "The crystal comes out as a metal with its U, which suits insulators: a U favours moments, and an order of charges or orbitals that would open a gap can be missed."]}, "run_times": {"this_property": ["r²SCAN+U single point with electric field gradients, 2 runs (40 atoms, spin-polarised): 84 s (128 k-points) and 2.4 min (256 k-points) on 16 vCPUs (AMD EPYC)."]}}